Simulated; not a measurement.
{"formula": "RbLiOs2O8", "space_group": "C2/m", "property": "a calculation that gave no result", "of": {"calculation": "magnetocrystalline anisotropy", "settings": {"functional": "r2SCAN", "self-consistent": false}}, "method": {"name": "magnetocrystalline anisotropy, for the crystal as relaxed in r²SCAN", "program": "dft"}, "notes": ["The remaining notes are on the crystal's structure and ground state.", "r²SCAN can choose the wrong magnetic order, or give one to a crystal that really has none."], "caution": "The crystal's structure or ground state is in some doubt; see the notes after the results.", "structure": {"cell": {"a": 8.362, "b": 5.954, "c": 8.169, "beta": 95.99}, "sites": [["Rb", "2a", 0, 0, 0], ["Li", "2c", 0, 0, 0.5], ["Os", "4i", 0.3856, 0, 0.7033], ["O", "4i", 0.2455, 0, 0.5319], ["O", "4i", 0.3264, 0, 0.9015], ["O", "8j", 0.0084, 0.2489, 0.309]], "relaxed_in": "r²SCAN", "starting_structure": "a calculated one from the Alexandria database"}, "ground_state": {"method": "r²SCAN", "program": "dft", "energy_above_hull_meV_per_atom": 35, "magnetic_order": "antiferromagnetic"}, "notes_on_the_results": {"notes": ["The anisotropy is not settled, since second variation couldn't be solved, and self-consistent runs alone aren't made for an order of so low a symmetry. The finest k-mesh has 54 points, with a smearing of 0.05 eV.", "The remaining notes are on the crystal's structure and ground state.", "In r²SCAN, a gap as narrow as this crystal's is often half the real one, or less."]}, "run_times": {"this_calculation": ["r²SCAN single point with force-theorem magnetic anisotropy, stopped by an error (24 atoms, 54 k-points, spin-polarised): 1.7 min on 16 vCPUs (Intel Xeon).", "r²SCAN single point (24 atoms, 54 k-points, spin-polarised): 26 s on 16 vCPUs (Intel Xeon).", "pymatgen, Ewald sums of magnetic dipoles: 2 s on 4 vCPUs (Intel Xeon).", "Together these used 34 vCPU-minutes."]}}